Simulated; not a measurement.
{"formula": "Fe2TiSb", "space_group": "Fm-3m", "property": "Bader charges", "method": {"name": "r²SCAN, with Bader's analysis of the density", "program": "our DFT code", "known_error": "In our tests on over 100 crystals, our DFT code's and VASP's mean charges of an element differed by 0.01 e in the median, and by about 0.3 e at most, in perchlorates, where our DFT code's match a calculation with all the electrons."}, "notes": ["A Bader charge is not an oxidation state: in a salt it's usually smaller, and in an alloy it also counts how the atoms share the space.", "Our own script averages the atoms' charges, and gives any maximum of the density on a bond between two like atoms of a non-metal or metalloid to those atoms.", "Electrons between the atoms, as in an electride, count as an atom's unless the density has a maximum there.", "The values leave out spin–orbit coupling.", "The remaining notes are on the crystal's structure and ground state.", "r²SCAN puts the magnetic metals Cr, Fe and Co too low in energy beside many of their compounds, so one that has been made can seem unstable, most of all where that element is among its competing phases.", "r²SCAN can give a metal moments that are too large, or that the real one lacks, and can choose the wrong order."], "caution": "The crystal's structure or ground state is in some doubt; see the notes after the results.", "structure": {"cell": {"a": 6.065}, "sites": [["Fe", "8c", 0.25, 0.25, 0.25], ["Ti", "4a", 0, 0, 0], ["Sb", "4b", 0.5, 0.5, 0.5]], "relaxed_in": "r²SCAN", "starting_structure": "a calculated one from the Open Quantum Materials Database"}, "values": {"mean_charges_e": {"Fe": -0.4, "Ti": 1.24, "Sb": -0.44}, "mean_basin_volumes_Å3": {"Fe": 13.2, "Ti": 9.9, "Sb": 19.3}}, "ground_state": {"method": "r²SCAN", "program": "our DFT code", "energy_above_hull_meV_per_atom": 137, "magnetic_order": "antiferromagnetic"}, "notes_on_the_results": {"notes": ["The remaining notes are on the crystal's structure and ground state.", "In its magnetic order, a distortion strains the crystal by up to 2.4%, which is averaged out in the structure that is given."]}, "run_times": {"this_property": ["Our DFT code, r²SCAN single point with Bader charges (8 atoms, 768 k-points, spin-polarised): 2.0 min on 4 vCPUs (Intel Xeon)."]}}